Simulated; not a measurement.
{"formula": "CuAlS2", "space_group": "I-42d", "property": "each d shell's own U and V, and the gap and moments with them", "method": {"name": "linear response for U and V, starting from the crystal as relaxed in r²SCAN", "program": "dft", "settings": {"element": "Cu"}, "run_in": "PBEsol+U+V", "as_run": ["Linear response in the DFT code, in PBEsol, gives this crystal no U. Cu has a full d shell, with every orbital at least 97% filled, and a full shell barely responds to a shift of its levels, so that a U from it would mean nothing."], "in_general": "U, the repulsion within a d shell, and V, that with the ligands' p shells, come from their occupations' response to shifted levels, self-consistently in PBEsol, on the ground state's structure and magnetic order. A U belongs to its functional and orbitals, here the 2+ ions'. Gaps missed measured ones by 0.7 eV on average. A 3d oxide's valence top can be falsely O p, as in LiCoO₂. The DFT code calculates the states, their responses and each U and V. Our own scripts take means, gaps and orbitals' shares from its outputs, and the middle of any V that it gives only as a range."}, "structure": {"cell": {"a": 5.294, "c": 10.478}, "sites": [["Cu", "4a", 0, 0, 0], ["Al", "4b", 0, 0, 0.5], ["S", "8d", 0.2568, 0.25, 0.125]], "relaxed_in": "r²SCAN", "starting_structure": "a measured one from the Crystallography Open Database"}, "values": {"mean_U_by_linear_response_in_eV": null, "mean_V_to_the_ligands_by_linear_response_in_eV": null, "band_gap_by_PBEsol+U+V_in_eV": null, "largest_moment_of_an_atom_by_PBEsol+U+V_in_μB": null, "d_share_of_the_valence-band_top_by_PBEsol+U+V_in_%": null}, "notes_on_the_results": {"notes": ["Linear response in the DFT code, in PBEsol, gives this crystal no U. Cu has a full d shell, with every orbital at least 97% filled, and a full shell barely responds to a shift of its levels, so that a U from it would mean nothing."]}, "run_times": {"this_calculation": ["PBEsol+U+V ground state (8 atoms, 3×3×3 k-mesh): 2 s on 4 vCPUs (AMD EPYC)."]}}